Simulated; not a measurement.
{"formula": "La6As5Se", "space_group": "C2/m", "property": "surface energy and work function", "of": {"face": "(1 3 1)", "termination": "La6As5Se, with La6As5Se at 3.08 Å beneath it as cut"}, "method": {"name": "r²SCAN+rVV10 on a slab", "program": "dft", "known_error": "In our r²SCAN tests, work functions were 0.2 eV too low on average and up to 0.7 (37 faces of 16 crystals), and five elements' mean surface energies within 21% of measurement; compounds' are untested."}, "notes": ["The surface stress is rough: in our test on one face of a metal, it went from 0.8 to 1.9 N/m with the mesh and the thickness.", "The cut breaks 8.8 La–As (3.05 to 3.08 Å) and 1.8 La–Se (3.12 Å) bonds per nm², for the two new faces together.", "The slab is bare and stoichiometric. A learned potential (PET-OMat) chose its cut and starting positions, from which r²SCAN+rVV10 relaxed it. A reconstruction may have been missed, and no other thickness was tried."], "structure": {"cell": {"a": 7.541, "b": 13.068, "c": 7.54, "beta": 109.47}, "sites": [["La", "4i", 0.2466, 0, 0.7529], ["La", "8j", 0.2469, 0.1689, 0.2474], ["As", "2a", 0, 0, 0], ["As", "4g", 0, 0.3345, 0], ["As", "4h", 0, 0.1669, 0.5], ["Se", "2d", 0, 0.5, 0.5]], "relaxed_in": "r²SCAN+rVV10", "starting_structure": "a calculated one from the Alexandria database", "slab": {"atoms": 48, "thickness_A": 12.3, "surface_cell": {"a": 9.74, "b": 12.31, "gamma": 71.6}}}, "values": {"surface_energy_J_per_m2": 0.78, "work_function_eV": 3.15, "tensile_surface_stress_averaged_over_directions_N_per_m": 1.0, "outer_atoms_move_out_from_slab_middle_A": {"La": -0.1, "As": 0.0, "Se": 0.04}}, "ground_state": {"method": "r²SCAN+rVV10", "program": "dft", "energy_above_hull_meV_per_atom": 0, "magnetic_order": "none"}, "run_times": {"this_property": ["The learned potential PET-OMat, first guess at the structure, which DFT may not use (12 atoms): 6 s on 4 vCPUs (AMD EPYC).", "The learned potential PET-OMat, screening and relaxations of candidate slabs, 3 runs (at most 112 atoms): from 24 s (1 face) to 3.5 min (17 faces) on 16 vCPUs (AMD EPYC), summing to 4.5 min.", "r²SCAN+rVV10 relaxation in a fixed cell, 3 runs (cell with vacuum): from 86 s (24 atoms, 25 k-points, 4 steps) to 2.1 min (48 atoms, 12 k-points, 5 steps) on 16 vCPUs (Intel Xeon), summing to 5.2 min.", "r²SCAN+rVV10 single point, 6 runs: from 83 s (12 atoms, 660 k-points) to 3.4 min (48 atoms, 30 k-points, cell with vacuum) on 16 vCPUs (Intel Xeon), summing to 13 min.", "Together these used 6.2 vCPU-hours.", "These runs were for 3 cuts of its faces together."]}}